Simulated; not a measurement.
{"formula": "Sr5Ca2Zn2", "space_group": "Cmce", "property": "electric field gradients and quadrupole couplings", "method": {"name": "r²SCAN", "program": "dft", "known_error": "In our tests on 74 crystals, 83 quadrupole couplings of various elements lay typically 10% from the measured ones, and within 25% four times in five, though small ones can be far off."}, "notes": ["The gradients are for atoms at rest. Vzz is the tensor's principal value of largest size. A coupling is the size of eQVzz/h, for the isotope's tabulated quadrupole moment Q (Stone, IAEA, INDC(NDS)-0833, 2021). A site's number counts its element's sites in the structure's order."], "caution": "Some of these results are doubtful; see the notes after them.", "values": {"sites": {"Sr1": {"Vzz_1e21_V_per_m2": 3.07, "asymmetry": 0.02, "isotope": "87Sr", "quadrupole_coupling_size_MHz": 22.7, "highest_NQR_line_MHz": 3.78}, "Sr2": {"Vzz_1e21_V_per_m2": -2.48, "asymmetry": 0.3, "isotope": "87Sr", "quadrupole_coupling_size_MHz": 18.3, "highest_NQR_line_MHz": 3.03}, "Ca": {"Vzz_1e21_V_per_m2": 0.43, "asymmetry": 0.93, "isotope": "43Ca", "quadrupole_coupling_size_MHz": 0.426, "highest_NQR_line_MHz": 0.083}, "Zn": {"Vzz_1e21_V_per_m2": -1.19, "asymmetry": 0.46, "Vzz_axis": "along a", "isotope": "67Zn", "quadrupole_coupling_size_MHz": 3.52, "highest_NQR_line_MHz": 1.02}}}, "structure": {"cell": {"a": 22.621, "b": 8.188, "c": 8.206}, "sites": [["Sr", "4a", 0, 0, 0], ["Sr", "16g", 0.1113, 0.1862, 0.3138], ["Ca", "8d", 0.2367, 0, 0], ["Zn", "8f", 0, 0.106, 0.6061]], "relaxed_in": "r²SCAN", "starting_structure": "a calculated one from the Alexandria database"}, "ground_state": {"method": "r²SCAN", "program": "dft", "energy_above_hull_meV_per_atom": 74, "magnetic_order": "none"}, "notes_on_the_results": {"notes": ["At Sr1, Sr2 and Ca, a coarser mesh of k-points may change the gradient by up to a quarter, or by 0.04 × 10²¹ V/m² where it is small.", "Where the asymmetry is near 1, Vzz's sign and axis say little."]}, "run_times": {"this_property": ["r²SCAN single point with electric field gradients, 2 runs (18 atoms): 31 s (144 k-points) and 41 s (270 k-points) on 16 vCPUs (Intel Xeon)."]}}